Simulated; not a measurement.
{"formula": "RbBeInCl4", "space_group": "P2_1/m", "property": "orbital make-up of the electronic states", "method": {"name": "r²SCAN+rVV10, with Löwdin's projections of the states", "program": "our DFT code", "known_error": "In our tests on 61 crystals, our DFT code and VASP agreed within 0.05 eV on a centre and 1 point on a share nine times in ten, but another choice of orbitals often changes a share by 10 to 60% of itself, and typically moves a centre by 0.1 eV, or by 0.3 for an early metal's d and 0.7 for a metal's p."}, "notes": ["Our DFT code projects the states on free atoms' orbitals, made orthogonal by Löwdin's method, and our own script averages over energy, so counts and shares are approximate.", "A shell's centre is the mean energy of the middle 80% of its filled states, over all its element's atoms, and its marks are the means around their 10% and 90% points. Its count includes its share of the bonds, so a formally empty shell has one too.", "Energies are from the valence-band top, and states are counted down to −17 eV. A shell may have gaps between its marks, so its centre is a mean and needn't be a level. Weight in a distant band can pull a mark far out, and the centre too.", "The shares of the highest filled and the lowest empty state are means over any states that are degenerate with them. Those within 0.3 eV can differ, since a flatter band nearby can outweigh that state.", "The rest of the states lies in shells that aren't named, such as most elements' outer s, or in no orbital, as between the atoms. Most metals' empty p shells aren't projected on, so their neighbours' counts and shares take in part of that weight.", "These states are calculated without spin–orbit coupling, which would split In 5p and Rb 4p.", "The remaining notes are on the crystal's structure and ground state.", "The gap of a halide in r²SCAN+rVV10 is typically 25 to 35% too narrow, by our tests."], "structure": {"cell": {"a": 6.557, "b": 6.725, "c": 8.986, "beta": 108.33}, "sites": [["Rb", "2e", 0.2124, 0.25, 0.0271], ["Be", "2e", 0.8295, 0.25, 0.2344], ["In", "2e", 0.3042, 0.25, 0.5766], ["Cl", "2e", 0.6076, 0.25, 0.3466], ["Cl", "2e", 0.6927, 0.25, -0.0033], ["Cl", "4f", -0.0256, 0.5091, 0.7027]], "relaxed_in": "r²SCAN+rVV10", "starting_structure": "a calculated one from the Alexandria database"}, "values": {"filled_shells": {"Rb 4p": {"electrons_per_atom": 6.0, "centre_eV": -9.44, "lower_mark_eV": -9.5, "upper_mark_eV": -9.4}, "In 5s": {"electrons_per_atom": 1.9, "centre_eV": -1.61, "lower_mark_eV": -4.2, "upper_mark_eV": -0.1}, "In 5p": {"electrons_per_atom": 0.7, "centre_eV": null, "lower_mark_eV": null, "upper_mark_eV": -1.1}, "Cl 3p": {"electrons_per_atom": 5.5, "centre_eV": -2.38, "lower_mark_eV": -4.1, "upper_mark_eV": -1.3}}, "shares_within_0.3_eV_of_the_valence_band_top_percent": {"In 5s": 54, "Cl 3p": 41, "In 5p": 3, "the rest": 2}, "shares_within_0.3_eV_of_the_conduction_band_bottom_percent": {"In 5p": 77, "Cl 3p": 5, "In 5s": 1, "the rest": 18}, "shares_of_the_highest_filled_state_percent": {"In 5s": 53, "Cl 3p": 43, "In 5p": 2, "the rest": 2}, "shares_of_the_lowest_empty_state_percent": {"In 5p": 69, "Cl 3p": 3, "In 5s": 2, "the rest": 27}}, "ground_state": {"method": "r²SCAN+rVV10", "program": "our DFT code", "energy_above_hull_meV_per_atom": 8, "magnetic_order": "none"}, "notes_on_the_results": {"notes": ["Part of In 5p lies far down, among the s bands, which pull its lower mark down to −14.8 eV, and can pull its centre too, which comes out at −4.39 eV, so neither is given as a value.", "The highest energy at which Rb 4p holds most of the states is −9.30 eV, and the next band begins 4.40 eV above that."]}, "run_times": {"this_property": ["Our DFT code, r²SCAN+rVV10 single point with density of states (14 atoms, 48 k-points, 567-point k-mesh for the density of states): 26 s on 16 vCPUs (AMD EPYC)."]}}